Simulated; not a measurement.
{"formula": "C24H36N2O6", "space_group": "P-1", "property": "relaxed structure and formation energy", "method": {"name": "r²SCAN+rVV10", "program": "dft", "known_error": "On molecular and organic crystals with hydrogen in our tests, none with a Hubbard U, it put 14 formation energies 0.1 eV per atom below their measured enthalpies, and made volumes 5% too small, on average. Its competing phases and elements may have used any of our builds. Put on one zero, their energies agreed within 0.13 meV per atom in nine of ten, but about one magnetic run in fifty ended in another state."}, "notes": ["The hull is built from a list of measured and predicted phases of these elements, in the same method. Most of those were relaxed by a learned potential and then loosely by DFT, which in a few left the potential's cell as it was.", "The formation energy leaves out zero-point energy, which matters with so much hydrogen, and in our tests those of compounds rich in N–H bonds lay 0.06 to 0.19 eV per atom below their measured enthalpies.", "The cohesive energy is relative to free atoms, and not to free molecules.", "An organic compound can lie far above the hull and still keep, since its bonds change only over high barriers.", "The groups are judged by their atoms' distances, and leave out bonds to metals.", "A label such as C1 counts that element's sites, in the structure's order.", "The formation energy is relative to graphite, H₂ molecules, O₂ molecules and N₂ molecules.", "Our list of phases has no other structure of this formula, so none was compared.", "In a crystal of molecules, the gap in r²SCAN+rVV10 was typically 35 to 45% narrower than by G₀W₀ in our tests."], "values": {"formation_energy_eV_per_atom": -0.302, "energy_above_hull_meV_per_atom": 111, "cohesive_energy_eV_per_atom": 4.65, "band_gap_eV": 3.03, "gap_is_direct": true, "least_direct_gap_eV": 3.03, "density_g_per_cm3": 1.36, "volume_Å3_per_atom": 8.07, "magnetic_order": "none", "covalent_groups_of_non_metals_per_formula_unit": {"C6H18N2": 1, "C9H7O2": 2, "H2O": 2}, "dimensions_of_bonding": 0, "is_polar": false, "nearest_neighbours_Å": {"H–O": 0.98, "H–N": 1.04, "C–H": 1.08, "C–O": 1.26, "C–C": 1.34}, "neighbours": {"C1 and C2": "2 H at 1.10 Å (107 to 108° apart) and 2 C at 1.51 to 1.52 Å (C–C–C 111 to 113°)", "C3": "2 H at 1.09 Å (107° apart), 1 N at 1.49 Å and 1 C at 1.51 Å (N–C–C 113°)", "C4, C5, C6, C9, C10, C11 and C12": "1 H at 1.08 to 1.09 Å and 2 C at 1.34 to 1.48 Å (C–C–C 120 to 126°)", "C7": "2 O at 1.26 and 1.27 Å (125° apart) and 1 C at 1.48 Å", "C8": "3 C (2 at 1.40 and 1 at 1.45 Å)", "H1": "1 O at 0.99 Å, facing 1 O at 1.67 Å (O–H···O 169°)", "H2, H3, H4, H5, H7, H8, H9, H10, H12, H14, H16, H17 and H18": "1 C at 1.08 to 1.10 Å", "H6": "1 O at 0.98 Å, facing 1 O at 1.82 Å (O–H···O 165°)", "H11": "1 N at 1.05 Å, facing 1 O at 1.72 Å (N–H···O 162°)", "H13 and H15": "1 N at 1.04 Å, facing 1 O at 1.76 to 1.83 Å (N–H···O 157 to 166°)", "O1": "2 H at 0.98 and 0.99 Å (106° apart)", "O2 and O3": "1 C at 1.26 to 1.27 Å", "N": "3 H (2 at 1.04 and 1 at 1.05 Å) and 1 C at 1.49 Å"}, "lowest_mixture_of_other_formulas": [{"formula": "CH4", "space_group": "I-43m", "share_of_atoms": 0.331, "formation_energy_eV_per_atom": -0.258, "structure_is_from": "the Materials Project"}, {"formula": "C", "share_of_atoms": 0.287}, {"formula": "NH3·H2O", "space_group": "Pbca", "share_of_atoms": 0.206, "formation_energy_eV_per_atom": -0.675}, {"formula": "H2O", "space_group": "R-3", "share_of_atoms": 0.176, "formation_energy_eV_per_atom": -1.067, "structure_is_from": "the Materials Project"}], "energy_above_that_mixture_meV_per_atom": 111}, "structure": {"cell": {"a": 7.156, "b": 7.995, "c": 9.695, "alpha": 97.84, "beta": 89.23, "gamma": 93.28}, "sites": [["C", "2i", 0.0058, 0.0355, 0.4311], ["C", "2i", 0.1483, 0.0392, 0.6697], ["C", "2i", 0.1335, 0.9616, 0.8037], ["C", "2i", 0.2537, 0.5296, 0.6523], ["C", "2i", 0.3071, 0.5256, 0.789], ["C", "2i", 0.2885, 0.6383, 0.4265], ["C", "2i", 0.2779, 0.7502, 0.1995], ["C", "2i", 0.3513, 0.6343, 0.568], ["C", "2i", 0.3535, 0.7463, 0.3405], ["C", "2i", 0.4617, 0.6248, 0.8435], ["C", "2i", 0.437, 0.2731, 0.2399], ["C", "2i", 0.508, 0.7322, 0.6245], ["H", "2i", -0.0103, 0.324, 0.9758], ["H", "2i", -0.0037, 0.9808, 0.8519], ["H", "2i", 0.0019, 0.8266, 0.5497], ["H", "2i", 0.1397, 0.1767, 0.6916], ["H", "2i", 0.1423, 0.0108, 0.3821], ["H", "2i", 0.1257, 0.417, 0.0906], ["H", "2i", 0.1334, 0.4514, 0.61], ["H", "2i", 0.1499, 0.8259, 0.7845], ["H", "2i", 0.1774, 0.5459, 0.388], ["H", "2i", 0.2273, 0.4462, 0.8533], ["H", "2i", 0.2311, 0.1525, 0.9575], ["H", "2i", 0.2847, 0.0139, 0.621], ["H", "2i", 0.2885, 0.9587, 0.9856], ["H", "2i", 0.314, 0.198, 0.1997], ["H", "2i", 0.408, 0.0565, 0.8666], ["H", "2i", 0.4101, 0.1891, 0.4394], ["H", "2i", 0.4631, 0.8424, 0.3727], ["H", "2i", 0.5036, 0.6223, 0.9501], ["O", "2i", 0.0926, 0.3061, 0.0387], ["O", "2i", 0.1506, 0.6424, 0.1532], ["O", "2i", 0.3452, 0.8683, 0.1348], ["N", "2i", 0.2756, 0.0368, 0.9086]], "relaxed_in": "r²SCAN+rVV10", "before_relaxation": {"source": "a measured one from the Crystallography Open Database", "space_group": "P-1", "cell": {"a": 7.515, "b": 8.098, "c": 9.929, "alpha": 96.37, "beta": 92.65, "gamma": 94.56}, "sites": [["C", "2i", 0.0016, 0.0393, 0.4342], ["C", "2i", 0.1339, 0.0438, 0.6742], ["C", "2i", 0.1348, 0.9563, 0.7997], ["C", "2i", 0.244, 0.5283, 0.6232], ["C", "2i", 0.2865, 0.5199, 0.759], ["C", "2i", 0.2916, 0.6438, 0.407], ["C", "2i", 0.2922, 0.7575, 0.1859], ["C", "2i", 0.3441, 0.6344, 0.5498], ["C", "2i", 0.3563, 0.7515, 0.3291], ["C", "2i", 0.4315, 0.6158, 0.823], ["C", "2i", 0.4658, 0.2808, 0.2483], ["C", "2i", 0.4902, 0.729, 0.6163], ["H", "2i", 0.007, 0.324, 0.986], ["H", "2i", 0.012, 0.954, 0.836], ["H", "2i", 0.016, 0.841, 0.547], ["H", "2i", 0.104, 0.154, 0.691], ["H", "2i", 0.121, 0.033, 0.397], ["H", "2i", 0.139, 0.403, 0.069], ["H", "2i", 0.144, 0.46, 0.578], ["H", "2i", 0.152, 0.842, 0.775], ["H", "2i", 0.194, 0.562, 0.362], ["H", "2i", 0.209, 0.443, 0.801], ["H", "2i", 0.229, 0.144, 0.945], ["H", "2i", 0.251, 0.041, 0.633], ["H", "2i", 0.284, 0.968, 0.977], ["H", "2i", 0.361, 0.216, 0.209], ["H", "2i", 0.386, 0.063, 0.871], ["H", "2i", 0.436, 0.195, 0.437], ["H", "2i", 0.449, 0.84, 0.368], ["H", "2i", 0.468, 0.612, 0.917], ["O", "2i", 0.1108, 0.3082, 0.0326], ["O", "2i", 0.1725, 0.6528, 0.1338], ["O", "2i", 0.3643, 0.8731, 0.1268], ["N", "2i", 0.2701, 0.0365, 0.9068]]}}, "measured": ["Measured at 298 K: a = 7.515 Å, b = 8.098 Å, c = 9.929 Å, α = 96.37°, β = 92.65° and γ = 94.56° (Kashino et al., Acta Crystallographica C, 1994; COD 2010220). The relaxed volume is 8.2% smaller. In the measured cell, the relaxed fractional coordinates put the farthest atom 0.53 Å from its measured place."], "notes_on_the_results": {"notes": ["DFT reaches this structure both by itself and after a learned potential has taken the relaxation's first steps. No distortion of lower symmetry was looked for, except any that an order of spins or orbitals brings, so the crystal may be unstable against one.", "Its volume ends 8% smaller than in the measured structure from which it began. The calculation leaves out thermal and zero-point expansion.", "The strongest bonds, judged by their lengths, form separate C₆H₁₈N₂, C₉H₇O₂ and H₂O groups, and the shortest contact between those is H–O at 1.67 Å. Between atoms other than H it is O–O at 2.65 Å.", "No moments survive from a start with parallel spins.", "The band gap is direct, at the zone-boundary point k = (0.5, −0.5, 0.5). Here k is in the reciprocal axes of the conventional cell."]}, "run_times": {"relaxation_and_ground_state": ["The learned potential PET-MAD, first guess at the structure, which DFT may not use (68 atoms): 42 s on 4 vCPUs (AMD EPYC).", "r²SCAN+rVV10 single point, 2 runs (68 atoms, 18 k-points, spin-polarised): 12 to 14 s each on 16 vCPUs (AMD EPYC).", "r²SCAN+rVV10 relaxation, 5 runs (68 atoms): from 11 s (24 k-points, 2 steps) to 32 s (18 k-points, 15 steps) on 16 vCPUs (AMD EPYC), summing to 95 s.", "r²SCAN+rVV10 single point with band energies, 2 runs (68 atoms, 24 k-points): 11 s (bands at 17 k-points) and 22 s (bands at 82 k-points) on 16 vCPUs (AMD EPYC).", "Together these used 44 vCPU-minutes."]}}